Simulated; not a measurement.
{"formula": "Rb2FeGaSe4", "space_group": "Fddd", "property": "orbital make-up of the electronic states", "method": {"name": "r²SCAN+rVV10, with Löwdin's projections of the states", "program": "our DFT code", "known_error": "In our tests on 61 crystals, our DFT code and VASP agreed within 0.05 eV on a centre and 1 point on a share nine times in ten, but another choice of orbitals often changes a share by 10 to 60% of itself, and typically moves a centre by 0.1 eV, or by 0.3 for an early metal's d and 0.7 for a metal's p."}, "notes": ["Our DFT code projects the states on free atoms' orbitals, made orthogonal by Löwdin's method, and our own script averages over energy, so counts and shares are approximate.", "A shell's centre is the mean energy of the middle 80% of its filled states, over all its element's atoms, and its marks are the means around their 10% and 90% points. Its count includes its share of the bonds, so a formally empty shell has one too.", "Energies are from the valence-band top, and states are counted down to −12 eV, or −17 for Rb 4p, Ga 4s, Ga 4p and Se 4p. A shell may have gaps between its marks, so its centre is a mean and needn't be a level. Weight in a distant band can pull a mark far out, and the centre too.", "The shares of the highest filled and the lowest empty state are means over any states that are degenerate with them. Those within 0.3 eV can differ, since a flatter band nearby can outweigh that state.", "The rest of the states lies in shells that aren't named, such as most elements' outer s, or in no orbital, as between the atoms. Most metals' empty p shells aren't projected on, so their neighbours' counts and shares take in part of that weight.", "These states are calculated without spin–orbit coupling, which would split Rb 4p and Se 4p.", "The remaining notes are on the crystal's structure and ground state.", "Without a U, the gap in r²SCAN+rVV10 of a compound with moments on an open d shell can be several times too narrow.", "r²SCAN+rVV10 can choose the wrong magnetic order, or give one to a crystal that really has none."], "caution": "The crystal's structure or ground state is in some doubt; see the notes after the results.", "structure": {"origin_choice": 2, "cell": {"a": 5.93, "b": 13.592, "c": 24.113}, "sites": [["Rb", "16g", 0.125, 0.125, 0.3052], ["Fe", "8a", 0.125, 0.125, 0.125], ["Ga", "8b", 0.125, 0.125, 0.625], ["Se", "32h", 0.1238, 0.2761, 0.4303]], "relaxed_in": "r²SCAN+rVV10", "starting_structure": "a calculated one from the Alexandria database"}, "values": {"filled_shells": {"Rb 4p": {"electrons_per_atom": 6.0, "centre_eV": -10.83, "lower_mark_eV": -10.9, "upper_mark_eV": -10.7}, "Fe 3d": {"electrons_per_atom": 6.2, "centre_eV": -3.76, "lower_mark_eV": -4.7, "upper_mark_eV": -1.2}, "Ga 4s": {"electrons_per_atom": 1.0, "centre_eV": -7.52, "lower_mark_eV": -13.2, "upper_mark_eV": -5.1}, "Ga 4p": {"electrons_per_atom": 1.9, "centre_eV": null, "lower_mark_eV": null, "upper_mark_eV": -2.2}, "Se 4p": {"electrons_per_atom": 4.8, "centre_eV": -2.0, "lower_mark_eV": -4.4, "upper_mark_eV": -0.5}}, "shares_within_0.3_eV_of_the_valence_band_top_percent": {"Se 4p": 85, "Fe 3d": 11, "the rest": 3}, "shares_within_0.3_eV_of_the_conduction_band_bottom_percent": {"Fe 3d": 73, "Se 4p": 21, "Ga 4p": 1, "Ga 4s": 1, "the rest": 5}, "shares_of_the_highest_filled_state_percent": {"Se 4p": 86, "Fe 3d": 11, "the rest": 2}, "shares_of_the_lowest_empty_state_percent": {"Fe 3d": 81, "Se 4p": 10, "Ga 4s": 2, "Ga 4p": 1, "the rest": 6}}, "ground_state": {"method": "r²SCAN+rVV10", "program": "our DFT code", "energy_above_hull_meV_per_atom": 68, "magnetic_order": "antiferromagnetic"}, "notes_on_the_results": {"notes": ["Part of Ga 4p lies far down, among the s bands, which pull its lower mark down to −12.4 eV, and can pull its centre too, which comes out at −5.86 eV, so neither is given as a value.", "The highest energy at which Rb 4p holds most of the states is −10.67 eV, and the next band begins 4.50 eV above that.", "The remaining notes are on the crystal's structure and ground state.", "A non-collinear magnetic order, of which none was calculated, is likely to be lower.", "In its magnetic order, a distortion shifts atoms by up to 0.02 Å, which is averaged out in the structure that is given."]}, "run_times": {"this_property": ["Our DFT code, r²SCAN+rVV10 single point with density of states (32 atoms, 36 k-points, 240-point k-mesh for the density of states, spin-polarised): 4.2 min on 16 vCPUs (AMD EPYC)."]}}